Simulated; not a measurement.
{"conductor": "NiAl (CsCl type)", "space_group": "Pm-3m (221)", "shape": "a free-standing (110) film", "atoms_in_the_bare_cut's_repeat": "Al3Ni3", "nominal_thickness_nm_at_r²SCAN's_lattice": 0.61, "series": ["The (110) films of NiAl (CsCl type)", "Conductors' bare films of about 0.7 nm in thickness"], "about": "The ballistic conductance counts the channels that are open along the current, with the atoms at rest. It's the most that this perfect periodic structure could pass, with ideal contacts, and isn't a resistivity: a real line conducts far less once it's longer than a mean free path, and roughness can scatter its surface's states most.", "method": "Plane-wave PAW DFT in VASP, in r²SCAN, PBEsol and RPBE, at 450 eV, with the datasets Al and Ni, about 15 Å of vacuum and no dipole correction. The structure is r²SCAN's, and in PBEsol and RPBE it's scaled evenly to that method's own bulk volume, without being relaxed again. The self-consistent run, which gives the work function, has a Gaussian smearing of 0.06 eV, and k-points that span 60 Å or more. In its fixed potential we took the bands and their slopes at 576 k-points in r²SCAN, on a mesh that is 2 times as fine near the Fermi level. Our own script then continued each level linearly across its cell of that mesh, found the chemical potential at 300 K, and averaged the number of open channels over the electrons' energies. The bulk's values are calculated likewise, along the same direction. The nominal thickness is that of a layer that holds the conductor's atoms at the bulk's mean volume for an atom. The excess energy is at 0 K, over as much of the bulk crystal as its atoms make. 1 fΩ m² is 10⁻¹⁵ Ω m², and one quantum is 77.5 µS.", "structure_found_by": "It's a flat cut through the crystal. It keeps r²SCAN's bulk lattice along its plane, in the shortest repeat. PBEsol relaxed all its atoms, both as cut and from a shaken start with no symmetry. The shaken one ended no lower, to within 4 meV, so r²SCAN then relaxed the other. Longer repeats and other packings weren't searched, so it needn't be the lowest form, and a real film might reconstruct or break up. r²SCAN's relaxation has 0.1 eV of smearing, and k-points that span 40 Å or more. With those it also tried a start with parallel moments and one with mixed signs. No moment of 0.1 μB stayed that lowers the cell by 3 meV, so the final runs start with no spin.", "tests": "Our sums gave free electrons' exact conductance within 1% in one, two and three dimensions, but they can miscount at a node or a small gap, usually upwards, unless the mesh there is very fine. Several metals' bulk conductances are within about 1% of those that a second code, our DFT code, gave by another method, and CoSi's and CuAl2's within 3%. A finer mesh moved most tested bulks' by at most about 1%. In seven films, of Cu, Ru, Mo, NiAl, MoP, CoSi and NbAs, a cutoff of 600 eV, 5 Å more vacuum, denser k-points or a finer mesh for the bands moved r²SCAN's conductance by at most 1.1%, its excess energy by 0.4% and its work function by 0.03 eV (0.7%). ", "lab_check": "The conductance hasn't been checked against measurements. The work functions missed our check, on 24 clean faces of ten elements, in films of 1.5 nm or more, against Derry, Kern and Worth's recommended values (as arXiv:1902.07811 quotes them). On average r²SCAN's were 0.28 eV (5.9%) off, PBEsol's 0.20 eV (4.2%) and RPBE's 0.41 eV (8.7%), mostly too low, where our mark was 5%. Their changes between faces were 38 to 43% off, against a mark of 35%, though about 89% had the right sign.", "results": {"r²SCAN": {"ballistic_conductance_along": {"[001]": {"in_quanta_of_2e2_over_h_per_nm_of_width": 9.31, "per_area_of_the_cross_section_per_fOhm_m2": 1.19, "the_bulk's_per_fOhm_m2": 0.988, "over_the_bulk's": 1.2, "quanta_with_the_chemical_potential_shifted_by_eV": {"-0.2": 7.8, "-0.1": 8.3, "+0.1": 9.7, "+0.2": 8.9}, "conductivity_over_the_bulk's_if_all_states_had_one_lifetime": 0.959}, "[1-10]": {"in_quanta_of_2e2_over_h_per_nm_of_width": 6.67, "per_area_of_the_cross_section_per_fOhm_m2": 0.852, "the_bulk's_per_fOhm_m2": 1.03, "over_the_bulk's": 0.828, "quanta_with_the_chemical_potential_shifted_by_eV": {"-0.2": 7.02, "-0.1": 6.9, "+0.1": 7.41, "+0.2": 7.6}, "conductivity_over_the_bulk's_if_all_states_had_one_lifetime": 0.798}}, "density_of_states_at_the_chemical_potential_per_eV_and_atom_of_the_conductor": 0.492, "the_bulk's_density_of_states": 0.391, "work_function_eV": 4.8, "excess_energy_eV_per_atom": 0.43, "excess_energy_per_nominal_surface_J_m2": 1.79}, "PBEsol": {"lengths_scaled_by": 1.0003, "ballistic_conductance_along": {"[001]": {"in_quanta_of_2e2_over_h_per_nm_of_width": 9.4, "per_area_of_the_cross_section_per_fOhm_m2": 1.2, "the_bulk's_per_fOhm_m2": 0.995, "over_the_bulk's": 1.21, "quanta_with_the_chemical_potential_shifted_by_eV": {"-0.2": 7.86, "-0.1": 8.35, "+0.1": 9.87, "+0.2": 9.09}, "conductivity_over_the_bulk's_if_all_states_had_one_lifetime": 0.961}, "[1-10]": {"in_quanta_of_2e2_over_h_per_nm_of_width": 6.92, "per_area_of_the_cross_section_per_fOhm_m2": 0.882, "the_bulk's_per_fOhm_m2": 1.03, "over_the_bulk's": 0.856, "quanta_with_the_chemical_potential_shifted_by_eV": {"-0.2": 7.07, "-0.1": 6.95, "+0.1": 7.63, "+0.2": 8.11}, "conductivity_over_the_bulk's_if_all_states_had_one_lifetime": 0.812}}, "density_of_states_at_the_chemical_potential_per_eV_and_atom_of_the_conductor": 0.519, "the_bulk's_density_of_states": 0.401, "work_function_eV": 4.78, "excess_energy_eV_per_atom": 0.437, "excess_energy_per_nominal_surface_J_m2": 1.81}, "RPBE": {"lengths_scaled_by": 1.0186, "ballistic_conductance_along": {"[001]": {"in_quanta_of_2e2_over_h_per_nm_of_width": 9.23, "per_area_of_the_cross_section_per_fOhm_m2": 1.16, "the_bulk's_per_fOhm_m2": 0.966, "over_the_bulk's": 1.2, "quanta_with_the_chemical_potential_shifted_by_eV": {"-0.2": 7.8, "-0.1": 8.1, "+0.1": 9.7, "+0.2": 8.96}, "conductivity_over_the_bulk's_if_all_states_had_one_lifetime": 0.948}, "[1-10]": {"in_quanta_of_2e2_over_h_per_nm_of_width": 7.02, "per_area_of_the_cross_section_per_fOhm_m2": 0.88, "the_bulk's_per_fOhm_m2": 0.997, "over_the_bulk's": 0.883, "quanta_with_the_chemical_potential_shifted_by_eV": {"-0.2": 7.08, "-0.1": 6.9, "+0.1": 7.71, "+0.2": 8.41}, "conductivity_over_the_bulk's_if_all_states_had_one_lifetime": 0.834}}, "density_of_states_at_the_chemical_potential_per_eV_and_atom_of_the_conductor": 0.561, "the_bulk's_density_of_states": 0.425, "work_function_eV": 4.59, "excess_energy_eV_per_atom": 0.361, "excess_energy_per_nominal_surface_J_m2": 1.44}}, "agreement_on_the_conductance_per_area": {"[001]": {"range_across_methods_as_percent_of_their_mean": 4, "it_is": "above the bulk's in every method"}, "[1-10]": {"range_across_methods_as_percent_of_their_mean": 4, "it_is": "below the bulk's in every method"}}, "inside_the_film": {"about": "In r²SCAN. The shares of the conductance along [001] weigh each state by its projections on the atoms' spheres, which favour d orbitals.", "layers": 3, "spacings_of_the_top_layers_in_the_bulk_and_here_A": [[2.023, 2.007], [2.023, 2.007]], "percent_of_the_conductance_by_layer_from_the_top": [["AlNi", 35.1], ["AlNi", 29.9], ["AlNi", 35.1]]}, "structure_in_r²SCAN": {"repeat_A": [[2.8616, 0.0, 0.0], [0.0, 4.0469, 0.0]], "currents'_directions": {"[001]": [1.0, 0.0, 0.0], "[1-10]": [0.0, 1.0, 0.0]}, "atoms_A": [["Al", 1.431, 2.023, 7.391], ["Ni", 0.0, 0.0, 7.595], ["Al", 1.431, 0.0, 9.5], ["Ni", 0.0, 2.023, 9.5], ["Al", 1.431, 2.023, 11.609], ["Ni", 0.0, 0.0, 11.405]]}, "run_times": ["r²SCAN relaxation of a bulk crystal, in VASP, 2 runs (2 atoms): 11 to 27 s each on 16 vCPUs (AMD EPYC).", "r²SCAN bands of a bulk crystal, in VASP (2 atoms): 209 s on 16 vCPUs (AMD EPYC).", "PBEsol relaxation of a bulk crystal, in VASP, 2 runs (2 atoms): 7 to 8 s each on 16 vCPUs (AMD EPYC).", "PBEsol bands of a bulk crystal, in VASP (2 atoms): 84 s on 16 vCPUs (AMD EPYC).", "RPBE relaxation of a bulk crystal, in VASP, 2 runs (2 atoms): 8 to 10 s each on 16 vCPUs (AMD EPYC).", "RPBE bands of a bulk crystal, in VASP (2 atoms): 85 s on 16 vCPUs (AMD EPYC).", "PBEsol relaxation of a film, in VASP, 2 runs (6 atoms): 76 to 89 s each on 16 vCPUs (AMD EPYC).", "r²SCAN relaxation of a film, in VASP (6 atoms): 82 s on 16 vCPUs (AMD EPYC).", "r²SCAN single point of a film, in VASP, 2 runs (6 atoms): 145 to 198 s each on 16 vCPUs (AMD EPYC).", "r²SCAN bands of a film, in VASP (6 atoms): 885 s on 16 vCPUs (AMD EPYC).", "r²SCAN single point of a bulk crystal, in VASP (2 atoms): 75 s on 16 vCPUs (AMD EPYC).", "PBEsol bands of a film, in VASP (6 atoms): 297 s on 16 vCPUs (AMD EPYC).", "PBEsol single point of a bulk crystal, in VASP (2 atoms): 38 s on 16 vCPUs (AMD EPYC).", "RPBE bands of a film, in VASP (6 atoms): 335 s on 16 vCPUs (Intel Xeon).", "RPBE single point of a bulk crystal, in VASP (2 atoms): 42 s on 16 vCPUs (AMD EPYC)."]}